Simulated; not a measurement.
{"formula": "CoHC5O4", "space_group": "C2/m", "property": "magnetic ground state among collinear orders", "method": {"name": "r²SCAN", "program": "dft", "known_error": "On insulators without a U in our tests, it told rightly whether a magnet has a net moment or is an antiferromagnet in 124 of 135, missed measured ordered moments by 0.4 μB on average, and gave an order to 9 of 22 that really have none. Its competing phases and elements may have used one too. Put on one zero, their energies agreed within 0.13 meV per atom in nine of ten, but about one magnetic run in fifty ended in another state."}, "notes": ["The moments are spins alone, and a site's is that within a sphere whose radius is about 0.4 of its atom's shortest bond.", "A label such as O1 counts that element's sites, in the structure's order."], "caution": "Some of these results are doubtful; see the notes after them.", "values": {"magnetic_order": "ferromagnetic", "kind_of_order_is_decided_in_this_method": false, "net_moment_μB_per_formula_unit": 3.0, "magnetisation_T": 0.32, "site_moments_μB": {"Co": 2.55, "O1": 0.05, "O2": 0.03}, "list_of_orders": [{"order": "spins opposed in none of the Co–Co pairs at 3.37 Å, none at 4.49 Å and all at 7.25 Å", "energy_meV_per_magnetic_atom": -0.1}, {"order": "parallel spins", "energy_meV_per_magnetic_atom": 0}, {"order": "spins opposed in half of the Co–Co pairs at 3.37 Å, none at 4.49 Å and none at 7.25 Å", "energy_meV_per_magnetic_atom": 2.5}, {"order": "spins opposed in half of the Co–Co pairs at 3.37 Å, half at 4.49 Å and none at 7.25 Å", "energy_meV_per_magnetic_atom": 3.0}, {"order": "spins opposed in all of the Co–Co pairs at 3.37 Å, none at 4.49 Å and all at 7.25 Å", "energy_meV_per_magnetic_atom": 5.1}]}, "structure": {"cell": {"a": 6.102, "b": 17.341, "c": 4.578, "beta": 115.74}, "sites": [["Co", "4g", 0, 0.2091, 0], ["H", "4i", 0.1867, 0, 0.4387], ["C", "4i", 0.3257, 0, 0.686], ["C", "8j", 0.0902, 0.4295, 0.1606], ["C", "8j", 0.212, 0.3592, 0.3518], ["O", "8j", 0.206, 0.1353, 0.3463], ["O", "8j", 0.2405, 0.2993, 0.2092]], "relaxed_in": "r²SCAN", "starting_structure": "a measured one from the Crystallography Open Database"}, "ground_state": {"method": "r²SCAN", "program": "dft", "energy_above_hull_meV_per_atom": 165}, "notes_on_the_results": {"notes": ["By their coarse meshes of k-points, the list's energies can be several meV off.", "The magnetic order is undecided, since the lowest states are too close to rank with confidence. One of them has opposed spins and no net moment, and the values are for another.", "No state is clearly lower than this one, of those found from 15 collinear starts. The list's distances and energies, per Co, are from rougher runs with fewer k-points, on the structure relaxed from parallel spins. With the full k-points, and relaxed only where that promised a gain, the best other state lies 0.1 meV per Co lower. That is so slight that parallel spins are shown by convention. The gap depends on the order: in r²SCAN and on the same k-points, another state, with opposed spins and no net moment, has a gap that is 0.14 eV wider. In the rougher runs, an opposed order at +2.5 meV per Co has a gap in r²SCAN that is 0.26 eV wider than parallel spins'. The list leaves out further states, from +3.2 up.", "Without a U, the gap in r²SCAN of a compound with moments on an open d shell can be several times too narrow."]}}